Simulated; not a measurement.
{"formula": "Sr3BN3", "space_group": "P4/mmm", "property": "point defect", "of": {"defect": "La on Sr's site", "site": ["Sr", "1a", 0, 0, 0]}, "method": {"name": "HSE06 supercell at one k-point, with the atoms held where r²SCAN left them after a search in PBEsol, and corrected for its size", "program": "VASP 6.6.1, with our DFT code for the band gap and the permittivities, and pydefect 0.10.1 for the correction"}, "notes": ["Charges from +1 to −1 were calculated, in a supercell of 56 atoms whose images lie 10.8 Å apart. There, at one mean-value k-point, away from Γ, VASP relaxed eleven defect structures with PBEsol, and then, with r²SCAN, the best at each charge that the defect held. A relaxation stops, often at its first step in the second functional, once it is predicted to gain under 4 meV more in the first or 8 meV in the second, and that gain is counted. One that runs out of steps may have up to 50 meV left. The size correction (after Kumagai and Oba) uses a static permittivity of 17 to 21 by axis. Of two sites it is on the one that is lowest at a charge of +1, by 0.37 eV in PBEsol. Its other charges were started only there, and on another site its levels may differ.", "Only the nearest neighbours are listed, so longer bonds may be left out."], "caution": "Some of these results are doubtful; see the notes after them.", "values": {"host_band_gap_eV": 1.33, "stable_charges": [1, 0], "further_charges_may_be_stable": true, "transition_levels": [{"charges": "+1/0", "above_valence_band_eV": null, "below_conduction_band_eV": null}]}, "structure": {"cell": {"a": 3.825, "c": 8.395}, "sites": [["Sr", "1a", 0, 0, 0], ["Sr", "2h", 0.5, 0.5, 0.2858], ["B", "1b", 0, 0, 0.5], ["N", "1c", 0.5, 0.5, 0], ["N", "2g", 0, 0, 0.3392]], "relaxed_in": "r²SCAN", "starting_structure": "a calculated one from the Open Quantum Materials Database"}, "ground_state": {"method": "r²SCAN", "program": "our DFT code", "energy_above_hull_meV_per_atom": 0, "magnetic_order": "none"}, "notes_on_the_results": {"notes": ["VASP then ran HSE06 on two of the defect's structures and on the perfect cell, with the atoms held. Those are the states that were stable in r²SCAN or might become so, with any other spin that lay lowest in PBEsol but that neither of the two could hold, and the hybrid hasn't tested any other charge. The valence-band top is the perfect cell's highest level, moved by r²SCAN's step from its k-point to the true top, and the gap of 1.3 eV is HSE06's by our DFT code.", "As the Fermi level rises through the gap, the defect's charge goes from +1 to 0. (+1/0) isn't settled: at a charge of 0, not every starting structure settled in the search for a distortion that traps its electron. It isn't known whether the defect can turn negative.", "Counting from the valence-band top, the study from r²SCAN's energies, in the same gap, has (+1/0) not settled.", "At a charge of +1, it has 6 N at 2.58 to 2.82 Å, where Sr had 6 N at 2.70 to 2.85 Å.", "In HSE06 some of the charge is in a band at a charge of 0, so that state is left out.", "Where La has a partly filled d or f shell, its levels are less sure, since its structures and spins come from semilocal functionals, and a hybrid too can misplace such a shell. At a charge of −1 the extra electrons spread widely from each of the search's usual starting structures that settled in PBEsol, whose conduction band lies too low. So four distorted starting structures were relaxed again at a k-point where that band lies 0.32 eV higher. None gave a settled structure with those electrons localised in the gap. A DX centre isn't ruled out.", "These further numbers aren't settled. A state at a charge of 0 isn't counted, since some of the charge is in a band. If it is counted, then by HSE06's own states, at +1 and 0, (+1/0) lies 0.49 eV inside the conduction band. The energy of so spread an electron depends on the cell. At its one k-point, the perfect crystal's lowest empty level lies 0.73 eV above the conduction-band bottom, and the electron gains up to 0.13 eV by exchange with itself.", "The remaining notes are on the crystal's structure and ground state.", "At its size, the gap in r²SCAN is typically 20 to 40% too narrow, by our tests, and can be under half the real one."], "on_the_method": {"known_error": "Twenty donors' levels were 0.13 eV from measured ones on average, but the eight deeper than 0.1 eV were 0.3 off and the worst 1.2."}}, "run_times": {"this_property": ["Our DFT code, r²SCAN single point (7 atoms, 72 k-points): 6 s on 4 vCPUs (Intel Xeon).", "Our DFT code, HSE06 single point (7 atoms, 128 k-points): 18 s on 16 vCPUs (Intel Xeon).", "Our DFT code, r²SCAN single point with band energies (7 atoms, 144 k-points, bands at 4 k-points): 8 s on 4 vCPUs (Intel Xeon).", "Our DFT code, r²SCAN DFPT Γ-point phonons, permittivity and Born charges with their ground state (7 atoms, 192 k-points, 605-point k-mesh for the density and further k-points of its own for the field's response): 23 s on 16 vCPUs (AMD EPYC).", "pydefect, finite-size charge corrections, 17 runs: 2 to 4 s each on 4 vCPUs, summing to 41 s.", "Its runs, timed or not, include those on the perfect crystal, and the semilocal search for the defect's structures."]}}